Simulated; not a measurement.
{"formula": "Ti3AlC2", "space_group": "P6_3/mmc", "property": "the optical frequencies, with the atoms that move in each", "method": {"name": "lattice dynamics at Γ, starting from the crystal as relaxed in r²SCANh", "program": "our DFT code", "run_in": "r²SCANh", "as_run": ["Our DFT code calculated the vibrations at Γ from displacements in r²SCANh, for the relaxed crystal. No second code here has checked a metal's vibrations in a hybrid."], "in_general": "The harmonic frequencies at the zone centre of the primitive cell are calculated in the ground state's own method and magnetic order, for a metal or an insulator. They leave out the longitudinal shift, anharmonicity and the rest of the zone, so they can't show that a crystal is stable. Against 15 or more crystals' measurements, r²SCAN's and HSE06's highest frequency was typically 2 or 3% off, more if soft. Our DFT code gives the force constants, or VASP the forces on displaced atoms, from which our own scripts take them. The scripts impose the crystal's symmetry and the acoustic sum rule, and find the modes."}, "notes": ["Our DFT code calculated the vibrations at Γ from displacements in r²SCANh, for the relaxed crystal. No second code here has checked a metal's vibrations in a hybrid."], "structure": {"cell": {"a": 3.062, "c": 18.563}, "sites": [["Ti", "2a", 0, 0, 0], ["Ti", "4f", "1/3", "2/3", 0.1273], ["Al", "2b", 0, 0, 0.25], ["C", "4f", "1/3", "2/3", 0.5696]], "relaxed_in": "r²SCANh", "starting_structure": "a calculated one from the Materials Project"}, "values": {"lowest_optical_vibration_at_Γ_in_cm⁻¹": 79, "highest_vibration_at_Γ_without_the_longitudinal_shift_in_cm⁻¹": 684}, "notes_on_the_results": {"notes": ["Optical vibrations at Γ in cm⁻¹, each with the element that has the largest share of its kinetic energy: 79 (×2, 86% Ti), 120 (87% Ti), 130 (×2, 61% Al), 174 (×2, 84% Al), 185 (×2, 92% Ti), 205 (50% Ti), 207 (×2, 56% Ti), 279 (94% Ti), 284 (×2, 100% Ti), 285 (×2, 98% Ti), 294 (74% Al), 354 (54% Al), 402 (95% Ti), 421 (82% Ti), 553 (82% C), 566 (83% C), 633 (×2, 92% C), 634 (×2, 92% C), 635 (×2, 85% C), 637 (×2, 86% C), 680 (93% C), 684 (94% C).", "Each element's frequency in cm⁻¹, if one of its atoms moved in every primitive cell, all in step, with the other atoms held, as a root mean square over sites and directions: Ti 287, Al 217 and C 598. That leaves out the forces between an atom and its own copies, the nearest 3.1 Å away, so an atom that moved alone could be far faster. The root mean square of all the frequencies at Γ, with the three acoustic ones as zero, is 410 cm⁻¹."]}, "run_times": {"this_calculation": ["Our DFT code, r²SCANh finite-difference Γ-point phonons with their ground state (12 atoms, 768 k-points): 22 min on 32 vCPUs (AMD EPYC).", "Our DFT code, r²SCAN single point with band energies (12 atoms, 507 k-points, bands at 153 k-points): 13 s on 16 vCPUs (AMD EPYC).", "Together these used 12 vCPU-hours."]}}